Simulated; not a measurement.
{"property": "capture of carriers at a defect's level", "host": "monoclinic HfO₂", "formula": "HfO2", "space_group": "P2_1/c", "defect": "Ca on a site of Hf next to Sr on a site of Hf", "symbol": "Ca_Hf–Sr_Hf", "level": "(0/-1)", "method": "Every value is calculated by DFT, and not measured, in our plane-wave PAW DFT code. Each is under its method's name: the screened hybrid HSE06; DD-r²SCAN, which is r²SCAN with a share of 1/ε∞ = 0.22 of unscreened exact exchange; the middle-range hybrid HISS; or plain r²SCAN, whose gap is too narrow. The cell has 144 sites, on r²SCAN's lattice, with one mean-value k-point and smooth cutoffs centred on 510 eV (HSE06 and HISS) and 540 eV (DD-r²SCAN and r²SCAN). Each charge's start came from a search of many sites, shapes and spins in r²SCAN and HSE06, on an earlier build, or from further HSE06 relaxations that bettered it. HSE06 relaxed those starts. To find two states that a downhill path joins, one charge's structure is then given the other charge and relaxed. Each method relaxed both states at those spins, and followed each along the line through the minima, with closed shells kept unpolarised. Lower electronic states were searched for at both minima's structures, and not at the other points. The points take a looser SCF tolerance than the default, which moved a test's energy by under 0.2 meV. Where the carrier leaves its orbital on the defect, the difference of the two curves is extended as a straight line. Levels have Kumagai and Oba's correction (Phys. Rev. B 89, 195205), and count from that method's own band edges. The ions beyond the cell are added, as a second vibration that a point charge displaces, to the relaxation energies, Huang–Rhys factors, light, barriers and cross-sections. Cross-sections follow Alkauskas, Yan and Van de Walle (Phys. Rev. B 90, 075202), on each method's anharmonic curves. All take HSE06's electron–phonon coupling with the bands within 26 meV of the edge, uncorrected for the cell's charge, and a point charge's Sommerfeld factor at HSE06's harmonic mean mass. That analysis is by our own code. There is no spin–orbit coupling, dispersion term, vibrational entropy or narrowing of the gap by vibrations.", "lab_check": {"result": "This kind missed most of the marks that were set before it was compared with measurements. Only its levels passed. The figures are HSE06's, mostly for Si, Ge and GaN, and no gate oxide or silicon nitride was checked.", "levels": "Passed in HSE06 and DD-r²SCAN, and missed in the other two. 55 of 57 were found, and missed by 0.13 eV on average (10% of the gap), and by up to 0.67. DD-r²SCAN's missed by 0.13, HISS's by 0.18 and r²SCAN's by 0.28. Differences within a host missed by 0.14 eV, which is 90% of their mean size, though those over 0.2 eV had the right sign in 93% of pairs. The only three in oxides (Ga₂O₃ and ZnO) were all about 0.4 eV too shallow (34 to 71% of their depth). HSE06's gaps of GaN and AlN are 8% too narrow, and the other hybrids' 5 to 16% too wide. Oxides' gaps may be further off.", "relaxation_energies": "Missed. 20 were too large by 0.17 eV on average (53% of the measured mean), as an offset and not a factor, and the other hybrids' were larger still. In GaN about 0.07 eV of that comes from how the measured ones are defined. Changes within a host were good to 28%, and those over 0.1 eV had the right sign in 96% of pairs. Ten phonon energies were 37% too low, largely as they leave out the ions beyond the cell.", "light": "Missed. All 16 energies were too low, by 0.45 eV on average (17%; DD-r²SCAN's missed by 12% and HISS's by 11%) and by up to 1.3 in ZnO, though changes over 0.2 eV within a host all had the right sign. Ten widths in GaN were within 11% on average, but their order was unreliable.", "cross_sections": "Missed badly. 30 of 44 got a value. The 16 that release under three times their relaxation energy were off by a median factor of 10, and by up to 10⁵. The other 14 were off by a median factor of about 6,000, and by up to 10¹⁰ or more, nearly all too low, as were all 7 at attractive centres.", "barriers": "Missed. The cross-sections' own had a value for only 11, which missed by 0.02 eV on average, or as much as their size. Of the 16 classical barriers on the curves, 8 were under 0.1 eV, and the rest were 0.12 to 2.3 eV. So a high barrier or a small cross-section here doesn't show that the real capture is slow."}, "known_error": "A random sample, of 69 levels of 25 defects, was repeated in HSE06 in a cell about twice as large, at one k-point. In gaps over 2 eV the levels moved by 0.3% of the gap on average, the relaxation energies by 1.5% of their mean and the barriers by 5% of theirs. In narrower gaps those were 1.3%, 7% and 27%, the last mostly in a few cases. Cross-sections typically moved under twofold, but at worst by over 10⁵ (in Ge). By the later, fuller set of those repeats, about one in nine distances between the minima, and one in seven Huang–Rhys factors, moved by 10% or more. Searching 26 crossings in all coordinates changed their barriers by about 20% of their mean, and lowered 5 by over 0.1 eV. In a small cell, VASP's HSE06 repeated 172 sums of the two relaxation energies to 0.3% of their mean in the wider gaps, and to 0.5% in the narrower. In one more it ended in another electronic state, and was 55% higher. A barrier that rests on an extended curve is rough. Searching 61 defects again, with three times the random moves, found a lower state at 7 of their 183 stable charges (4%).", "definitions": "Q is the mass-weighted distance along the straight line from the higher charge's minimum (x = 0) to the lower's (x = 1). A charge's relaxation energy is its energy at the other's structure above its own minimum. Its phonon energy is from the cell's curvature along Q about that minimum, and its Huang–Rhys factor counts the phonons in its relaxation. A barrier on the curves is the least classical energy at which the two states meet, with the carrier at its band's edge. Tunnelling or a crossing off the line can make a real activation energy far lower, and a repulsive centre's field adds to it. Marcus's is (released − λ)²/4λ, for the mean relaxation energy λ, where the two are within twofold. A capture is inverted if it releases more than the final charge's relaxation energy. Light's energies are vertical ones, between the level and that band's edge. They're given where they lie in the gap and both charges keep the carrier on the defect, and don't show that it glows. A width is at half height, for a Gaussian. It takes one vibration along the line for all those in the cell, and so is narrower than they would give wherever soft and stiff ones both take part. A cross-section is for direct capture by many phonons alone, into one final structure, and is the coefficient over √(3kT/m), with the density-of-states mass. It leaves out capture through excited or hydrogen-like states, other vibrations, Auger capture and light, so a real one can be far larger. The carrier is taken to be in its band, though many oxides trap holes by themselves. A host's atom between the sites, with an empty site beside it, has sometimes just swung aside by about 1 Å, with its bonds whole. A small v is a vacancy.", "notes_with_values_in_HSE06_unless_they_name_another_method": ["In this host HSE06 traps a hole with no defect, about 0.11 eV from its band's edge. So a defect binds one only by as much as its level is deeper than that.", "Some of these results are doubtful; see the notes after them."], "band_gap_eV": {"HSE06": 5.72, "DD-r²SCAN": 6.58, "HISS": 6.58, "r²SCAN": 4.59}, "level_above_valence_band_eV": {"HSE06": 1.87, "DD-r²SCAN": 2.08, "HISS": 2.37, "r²SCAN": 0.86}, "distance_between_the_minima_u½Å": {"HSE06": 4.08, "DD-r²SCAN": 4.35, "HISS": 4.44, "r²SCAN": 4.19}, "longest_move_of_an_atom_Å": {"HSE06": 0.72, "DD-r²SCAN": 0.77, "HISS": 0.76, "r²SCAN": 0.77}, "part_of_each_relaxation_energy_from_ions_beyond_the_cell_eV": 0.28, "states": [{"charge": 0, "net_spin_μB": 0, "structure_in_HSE06": "One O lies between the sites, with 1 O at 1.45 Å, 2 Hf at 2.26 to 2.75 Å, 1 Ca at 2.31 Å and 1 Sr at 2.45 Å. One O lies between the sites, with 1 O at 1.45 Å, 2 Hf at 2.13 to 2.57 Å and 1 Ca at 2.42 Å. One Sr lies on a 7-fold site of Hf, with 7 O at 2.27 to 3.03 Å. One Ca lies on a 7-fold site of Hf, with 7 O at 2.15 to 2.42 Å. A 3-fold site of O is empty, 2.80 Å from the O, 1.27 Å from the O and 2.18 Å from the Sr. A 3-fold site of O is empty, 1.23 Å from the O, 3.53 Å from the O and 1.81 Å from the Sr. The two empty sites are 2.57 Å apart.", "relaxation_is_a_rough_one_from_an_extended_curve_in": "HSE06 and DD-r²SCAN", "relaxation_energy_eV": {"HSE06": 2.8, "DD-r²SCAN": 2.99, "HISS": 3.61, "r²SCAN": 1.52}, "phonon_energy_meV": {"HSE06": 72, "DD-r²SCAN": 72, "HISS": 81, "r²SCAN": 63}, "Huang_Rhys_factor": {"HSE06": 38.0, "DD-r²SCAN": 41.0, "HISS": 45.0, "r²SCAN": 23.0}}, {"charge": -1, "net_spin_μB": 1, "structure_in_HSE06": "One O lies between the sites, with 1 O at 1.45 Å, 2 Hf at 2.25 to 2.69 Å, 1 Ca at 2.32 Å and 1 Sr at 2.49 Å. One Sr lies on a 7-fold site of Hf, with 8 O at 2.27 to 3.09 Å. One Ca lies on a 7-fold site of Hf, with 7 O at 2.16 to 2.33 Å. A 3-fold site of O is empty, 1.28 Å from the O, 1.83 Å from the Sr and 2.31 Å from the Ca.", "relaxation_energy_eV": {"HSE06": 4.08, "DD-r²SCAN": 4.36, "HISS": 4.53, "r²SCAN": 3.73}, "phonon_energy_meV": {"HSE06": 32, "DD-r²SCAN": 31, "HISS": 32, "r²SCAN": 31}, "Huang_Rhys_factor": {"HSE06": 120.0, "DD-r²SCAN": 130.0, "HISS": 140.0, "r²SCAN": 110.0}}], "electron_capture": {"reaction": "Ca_Hf–Sr_Hf(0) + e⁻ → Ca_Hf–Sr_Hf(-1)", "centre": "neutral", "energy_released_eV": {"HSE06": 3.85, "DD-r²SCAN": 4.5, "HISS": 4.21, "r²SCAN": 3.72}, "barrier_rests_on_an_extended_curve_in": "HSE06, DD-r²SCAN, HISS and r²SCAN", "barrier_on_the_curves_eV": {"HSE06": 0.02, "DD-r²SCAN": 0.0, "HISS": 0.03, "r²SCAN": 0.01}, "Marcus's_barrier_eV": {"HSE06": 0.01, "DD-r²SCAN": 0.05, "HISS": 0.0}, "emitted_light_eV": {"DD-r²SCAN": 0.14}, "no_cross_section": "No usable electron–phonon coupling was obtained."}, "hole_capture": {"reaction": "Ca_Hf–Sr_Hf(-1) + h⁺ → Ca_Hf–Sr_Hf(0)", "centre": "attractive", "energy_released_eV": {"HSE06": 1.87, "DD-r²SCAN": 2.08, "HISS": 2.37, "r²SCAN": 0.86}, "barrier_rests_on_an_extended_curve_in": "r²SCAN", "Marcus's_barrier_eV": {"HSE06": 0.18, "DD-r²SCAN": 0.17, "HISS": 0.18}, "absorbed_light_that_frees_the_carrier_eV": {"DD-r²SCAN": 6.44}, "no_cross_section": "No usable electron–phonon coupling was obtained."}, "agreement_between_methods": {"the_level_lies": {"in the gap's lower half": "HSE06, DD-r²SCAN, HISS and r²SCAN"}, "the_lower_barrier_on_the_curves_is": {"the electron's": "HSE06, DD-r²SCAN, HISS and r²SCAN"}, "the_electron's_capture_is": {"not inverted": "HSE06, HISS and r²SCAN", "inverted": "DD-r²SCAN"}, "the_hole's_capture_is": {"not inverted": "HSE06, DD-r²SCAN, HISS and r²SCAN"}, "range_of_λ_among_the_hybrids_as_percent_of_its_mean": 17}, "atoms_in_HSE06": {"orbital_that_takes_the_carrier": "By Löwdin's projections at x = 0.43 and one k-point, which can make like atoms differ, it has 49% on O2 (mostly p) and 39% on O4 (mostly p), and 1% on the half of the atoms that is furthest from the defect.", "bonds_and_near_distances_that_change_most_Å_from_0_to_-1": ["O4–O2 1.450 → 2.275", "O2–Sr1 3.271 → 2.523", "Hf3–O2 2.569 → 3.108", "O2–Ca1 2.419 → 2.276", "Hf4–O4 2.181 → 2.071", "Hf1–O2 2.127 → 2.029"], "columns": "atom | place at x = 0, in Å from the defect's middle | move to x = 1, in Å | moments at x = 0 and 1, in μB | Bader charges likewise", "nearest_atoms": ["O1 | 0.28 -1.55 -0.34 | -0.01 -0.05 0.01 | 0.00 0.00 | -0.77 -0.76", "Sr1 | -1.03 0.18 -1.47 | -0.01 0.02 0.04 | 0.00 0.03 | 1.60 1.60", "Ca1 | 1.39 0.09 0.83 | 0.00 -0.02 -0.02 | 0.00 0.01 | 1.58 1.57", "O2 | -0.70 0.94 1.70 | -0.03 -0.05 -0.72 | 0.00 0.68 | -0.71 -0.92", "O3 | 0.06 -1.67 1.09 | 0.06 -0.07 0.02 | 0.00 0.00 | -0.76 -0.77", "O4 | -0.76 1.74 2.90 | -0.11 0.14 0.12 | 0.00 0.23 | -0.78 -1.23", "Hf1 | -1.78 2.70 1.18 | 0.03 -0.07 0.01 | 0.00 0.00 | 2.72 2.75", "O5 | 2.06 1.56 2.26 | -0.02 -0.01 0.00 | 0.00 0.00 | -1.39 -1.40", "Hf2 | 1.78 -2.31 -1.84 | -0.01 -0.01 0.00 | 0.00 0.00 | 2.76 2.75", "O6 | 0.05 2.05 -2.14 | 0.01 -0.01 -0.03 | 0.00 0.00 | -1.38 -1.37", "O7 | 2.42 -1.15 2.44 | 0.02 -0.01 0.01 | 0.00 0.00 | -1.41 -1.41", "O8 | 2.43 1.59 -0.52 | 0.01 0.00 0.00 | 0.00 0.00 | -1.42 -1.42", "O9 | -2.00 -1.23 -2.97 | 0.01 0.00 0.01 | 0.00 0.01 | -1.39 -1.40", "O10 | 0.79 -1.28 -3.39 | 0.01 -0.02 -0.01 | 0.00 0.00 | -1.40 -1.40", "O11 | -2.72 1.57 -0.33 | -0.11 0.02 -0.03 | 0.00 0.03 | -1.42 -1.40", "Hf3 | -2.11 0.28 3.75 | 0.05 0.07 -0.01 | 0.00 0.00 | 2.78 2.77", "Hf4 | 0.97 3.00 3.33 | -0.10 -0.04 -0.01 | 0.00 0.00 | 2.76 2.77", "Hf5 | 0.89 -2.25 3.36 | 0.01 0.00 0.00 | 0.00 0.00 | 2.76 2.76"]}, "curves_in_HSE06": {"columns": "x | Q in u½Å | the cell's energy in eV above its own minimum, of Ca_Hf–Sr_Hf(0) | of Ca_Hf–Sr_Hf(-1). Brackets mark a point that the curve leaves out, as one charge's electrons are changing their state there or before it, and a dash one that wasn't obtained.", "points": ["-0.40 | -1.62 | 2.657 | (6.483)", "-0.31 | -1.28 | 1.447 | (5.273)", "-0.22 | -0.90 | 0.637 | (4.462)", "-0.14 | -0.56 | 0.221 | (4.044)", "0.00 | 0.00 | 0.000 | (3.794)", "0.14 | 0.58 | 0.164 | 2.715", "0.29 | 1.17 | 0.550 | 1.660", "0.43 | 1.75 | 1.037 | 0.928", "0.57 | 2.33 | 1.534 | 0.459", "0.71 | 2.92 | 1.962 | 0.182", "0.86 | 3.50 | 2.251 | 0.042", "1.00 | 4.08 | (2.428) | 0.000", "1.26 | 5.13 | (2.666) | 0.128", "1.55 | 6.32 | (3.188) | 0.694", "1.74 | 7.09 | (3.905) | 1.464", "1.92 | 7.83 | – | 2.635"]}, "host_crystal": {"primitive_cell_Å": ["5.1136 0.0000 -0.0068", "0.0000 5.1816 0.0000", "-0.8647 0.0000 5.2237"], "supercell_matrix": [[-1, 2, -1], [1, 2, 1], [2, -1, -1]], "nearest_image_Å": 12.4, "means_over_directions_in_r²SCAN": {"optical_permittivity": 4.55, "static_permittivity": 17.6, "mean_longitudinal_optical_phonon_meV": 83}, "masses_of_one_band_and_valley_in_HSE06": {"electron": {"density_of_states": 1.6, "harmonic_mean": 1.3}, "hole": {"density_of_states": 3.1, "harmonic_mean": 2.7}}}, "notes_on_the_results": {"notes_with_values_in_HSE06_unless_they_name_another_method": ["At the other charge's structure Ca_Hf–Sr_Hf(0) has a lower electronic state than the one whose values are given: by 1.17 eV in HISS (net spin 2 μB) and 0.45 eV in r²SCAN (net spin 2 μB).", "This Ca_Hf–Sr_Hf(-1) lies 0.17 eV above the lowest that was found at that charge, and so is metastable. The level between the two charges' lowest states is at 1.70 eV from the valence band's edge.", "Ca_Hf–Sr_Hf(-1) is never the lowest charge (a negative U), by at least 0.31 eV: 0 and -2 are equal at 1.39 eV from the valence band's edge.", "In HSE06, DD-r²SCAN, HISS and r²SCAN the carrier changes its orbital on the defect between the minima. The curves keep to one orbital, so barriers beyond that change are less sure.", "In HSE06, DD-r²SCAN, HISS and r²SCAN an atom moves by over 0.6 Å, so one straight vibration describes the change only roughly.", "In r²SCAN the relaxation energy of Ca_Hf–Sr_Hf(0) is from a calculated point that the curves leave out, where the carrier has partly spread. The extended curve passes above it, at 2.55 eV, since the spreading lowers that point and the extension can overshoot, so the hole's barrier is rough."]}, "run_times": ["HSE06 relaxation and search for lower electronic states in our DFT code, 4 runs (144 atoms): 29 to 60 s each on one H100.", "HSE06 in our DFT code: both charges' relaxations, the points of both curves, and the searches for lower electronic states (144 atoms): 320 s on one H100.", "HSE06 relaxation of the perfect supercell, and band edges in the primitive cell, in our DFT code (144 atoms): 19 s on one H200.", "HSE06 electron–phonon couplings with the band edges in our DFT code (144 atoms): 71 s on one H100.", "DD-r²SCAN in our DFT code: both charges' relaxations, the points of both curves, and the searches for lower electronic states (144 atoms): 453 s on one H100.", "DD-r²SCAN relaxation of the perfect supercell, and band edges in the primitive cell, in our DFT code (144 atoms): 17 s on one H200.", "HISS in our DFT code: both charges' relaxations, the points of both curves, and the searches for lower electronic states (144 atoms): 451 s on one H100.", "HISS relaxation of the perfect supercell, and band edges in the primitive cell, in our DFT code (144 atoms): 49 s on one H200.", "r²SCAN in our DFT code: both charges' relaxations, the points of both curves, and the searches for lower electronic states (144 atoms): 2,083 s on 32 vCPUs (AMD EPYC 9755).", "r²SCAN relaxation of the perfect supercell, and band edges in the primitive cell, in our DFT code (144 atoms): 20 s on 32 vCPUs (AMD EPYC)."]}